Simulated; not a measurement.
{"formula": "Gd5As2O10I", "space_group": "C2/m", "property": "relaxed structure and formation energy", "method": {"name": "r²SCAN", "program": "dft", "known_error": "On oxides and halides in our tests, it missed measured formation enthalpies by 0.07 eV per atom and volumes by 1% on average. Its competing phases and elements may have used any of our builds. Put on one zero, their energies agreed within 0.13 meV per atom in nine of ten, but about one magnetic run in fifty ended in another state."}, "notes": ["A learned potential took the relaxation's first steps, and DFT finished it. No distortion of lower symmetry was looked for, except any that an order of spins or orbitals brings, so the crystal may be unstable against one.", "The values with spin–orbit coupling rest on a further run, with no atom moved and the spins started along c. All the others leave it out.", "The hull is built from a list of measured and predicted phases of these elements, in the same method. Most of those were relaxed by a learned potential and then loosely by DFT, which in a few left the potential's cell as it was.", "A label such as Gd1 counts that element's sites, in the structure's order.", "Our list of phases has no other structure of this formula, so none was compared.", "Its gap is called direct or indirect in the zone of the magnetic cell, which is twice as large as the crystal's primitive cell and folds its bands.", "The gap in r²SCAN is typically 20 to 30% too narrow, by our tests.", "r²SCAN can choose the wrong magnetic order, or give one to a crystal that really has none."], "values": {"formation_energy_eV_per_atom": -2.981, "energy_above_hull_meV_per_atom": 0, "cohesive_energy_eV_per_atom": 6.07, "band_gap_eV": 3.24, "gap_is_direct": false, "least_direct_gap_eV": 3.29, "density_g_per_cm3": 7.27, "volume_Å3_per_atom": 15.51, "magnetic_order": "antiferromagnetic", "kind_of_order_is_decided_in_this_method": true, "net_moment_μB_per_formula_unit": 0.0, "formation_energy_with_spin_orbit_eV_per_atom": -2.978, "band_gap_with_spin_orbit_eV": 3.22, "dimensions_of_bonding": 3, "is_polar": false, "nearest_neighbours_Å": {"As–O": 1.74, "Gd–O": 2.24, "O–I": 3.19}, "neighbours": {"Gd1": "8 O (4 at 2.40 and 4 at 2.48 Å) [GdO₈ cube]", "Gd2": "6 O (2 at 2.28, 2 at 2.32 and 2 at 2.47 Å) and 1 I at 3.47 Å", "Gd3": "6 O at 2.24 to 2.61 Å and 2 I at 3.42 Å", "As": "3 O (1 at 1.74 and 2 at 1.81 Å) and 1 I at 3.29 Å [AsO₃ trigonal pyramid]", "O1": "1 As at 1.74 Å and 2 Gd at 2.27 and 2.61 Å", "O2": "4 Gd at 2.24 to 2.40 Å", "O3": "1 As at 1.81 Å and 3 Gd (1 at 2.46, 1 at 2.47 and 1 at 2.48 Å)", "I": "4 O at 3.19 Å, 2 As at 3.29 Å and 6 Gd (4 at 3.42 and 2 at 3.47 Å)"}, "shortest_distances_of_other_pairs_Å": {"Gd–As": 3.32, "Gd–Gd": 3.57}, "lowest_mixture_of_other_formulas": [{"formula": "GdAsO4", "space_group": "I4_1/a", "share_of_atoms": 0.4, "formation_energy_eV_per_atom": -2.568, "structure_is_from": "the Materials Project"}, {"formula": "Gd2O3", "space_group": "Ia-3", "share_of_atoms": 0.389, "formation_energy_eV_per_atom": -3.722, "structure_is_from": "the Materials Project"}, {"formula": "GdOI", "space_group": "P4/nmm", "share_of_atoms": 0.167, "formation_energy_eV_per_atom": -2.957, "structure_is_by_analogy": true}, {"formula": "As", "share_of_atoms": 0.044}], "energy_above_that_mixture_meV_per_atom": -14}, "structure": {"cell": {"a": 12.246, "b": 5.639, "c": 9.038, "beta": 116.51}, "sites": [["Gd", "2a", 0, 0, 0], ["Gd", "4i", 0.256, 0, 0.8806], ["Gd", "4i", 0.4977, 0, 0.7126], ["As", "4i", 0.2204, 0, 0.3852], ["O", "4i", 0.365, 0, 0.3927], ["O", "8j", 0.1189, 0.2536, 0.9141], ["O", "8j", 0.1438, 0.236, 0.2399], ["I", "2c", 0, 0, 0.5]], "relaxed_in": "r²SCAN", "before_relaxation": {"source": "a guess, made by putting other elements into another crystal's structure, and relaxing or resizing it with learned potentials", "space_group": "C2/m", "cell": {"a": 12.221, "b": 5.647, "c": 9.001, "beta": 116.02}, "sites": [["Gd", "2a", 0, 0, 0], ["Gd", "4i", 0.2563, 0, 0.8805], ["Gd", "4i", 0.498, 0, 0.7126], ["As", "4i", 0.2198, 0, 0.3869], ["O", "4i", 0.365, 0, 0.3937], ["O", "8j", 0.1189, 0.254, 0.914], ["O", "8j", 0.144, 0.2357, 0.2407], ["I", "2c", 0, 0, 0.5]]}}, "notes_on_the_results": {"notes": ["Through its 8 O, Gd1 shares edges with 10 Gd and 2 As. Through its 6 O and 1 I, Gd2 shares edges with 9 Gd, and corners with 3 Gd and 4 As. Through its 6 O and 2 I, Gd3 shares a face with 1 Gd, edges with 6 Gd and 2 As, and corners with 6 Gd and 4 As. Through its 3 O and 1 I, As shares edges with 3 Gd, and corners with 8 Gd and 1 As (As–I–As 180°).", "The formation energy is relative to ferromagnetic hcp Gd, black As (not its usual form), O₂ molecules and solid I₂.", "The relaxed crystal is itself among the listed phases, one built by analogy with a form of Nd₅As₂O₁₀Cl."]}, "run_times": {"relaxation_and_ground_state": ["The learned potential PET-OMat, first guess at the structure, which DFT may not use (18 atoms): 9 s on 4 vCPUs (AMD EPYC).", "r²SCAN single point, 15 runs (18 atoms, spin-polarised): from 23 s (30 k-points, light settings) to 38 s (45 k-points) on 4 vCPUs (Intel Xeon), summing to 7.1 min.", "r²SCAN single point, 24 runs (spin-polarised): from 6 s (36 atoms, 15 k-points, light settings) to 73 s (18 atoms, 160 k-points) on 16 vCPUs, summing to 5.7 min.", "r²SCAN relaxation (18 atoms, 45 k-points, spin-polarised, 6 steps): 20 s on 16 vCPUs (Intel Xeon).", "r²SCAN single point with band energies, 4 runs (36 atoms, spin-polarised): from 12 s (15 k-points, bands at 11 k-points) to 39 s (80 k-points, bands at 63 k-points) on 16 vCPUs (AMD EPYC), summing to 1.7 min.", "r²SCAN+SOC single point with band energies (36 atoms, 15 k-points, bands at 11 k-points): 69 s on 16 vCPUs (Intel Xeon).", "Together these used 2.9 vCPU-hours."]}}